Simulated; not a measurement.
{"formula": "SrMgPd2Ge2", "space_group": "P-3m1", "property": "optical response and colour of a metal", "method": {"name": "r²SCAN", "program": "dft", "known_error": "In our tests on 21 metals, its reflectance near 633 nm missed the measured one by 4 percentage points in the median, but by 19 to 28 in copper, TiN and AuAl₂, and in an earlier test by 38 in VN."}, "notes": ["The spectrum is that of independent particles, without local fields or spin–orbit coupling. The free electrons' damping isn't calculated, but taken as 0.1 eV. The transitions between bands are smeared by 0.1 eV, and their lifetimes, which would smooth peaks and dips, are left out.", "A reflectance is a flat surface's at normal incidence, and the colour is that of its mirror reflection in daylight. They and ε are means over polarisations. The film is free-standing and has that mean ε, and the sunlight is AM1.5G. The sphere is far smaller than the wavelength, and a value for a range is a mean over photon energy. The dip is the lowest clear local minimum from 390 to 750 nm, and its place is only rough.", "The lowest plasmon is taken as the first energy at which ε₁ rises through zero with an ε₂ under 2, or under 5 if that zero is sharp. The strongest peak of energy loss can lie far higher. Over 8 eV ε₁ often grazes zero, so the plasmon can be many eV wide, and another zero could have counted. Its energy hasn't been tested against measurement."], "structure": {"cell": {"a": 4.37, "c": 7.32}, "sites": [["Sr", "1a", 0, 0, 0], ["Mg", "1b", 0, 0, 0.5], ["Pd", "2d", "1/3", "2/3", 0.3505], ["Ge", "2d", "1/3", "2/3", 0.7098]], "relaxed_in": "r²SCAN", "starting_structure": "a calculated one from the Alexandria database"}, "values": {"unscreened_plasma_energy_of_free_electrons_eV": 5.19, "least_unscreened_plasma_energy_over_polarisations_eV": 2.53, "polarisation_of_plasmon_and_onset": "across c", "lowest_plasmon_eV": 13.98, "interband_onset_eV": null, "reflectance_percent": {"450 nm": 26, "550 nm": 66, "633 nm": 67, "650 nm": 67}, "permittivity_at_633_nm": {"ε1": -7.5, "ε2": 13}, "dip_in_reflectance": {"wavelength_nm": 430, "reflectance_percent": 25}, "interband_ε2": {"0.5 eV": 19, "0.75 eV": 33, "1 eV": 23, "1.25 eV": 15, "1.5 eV": 11, "2 eV": 11, "3 eV": 5.1, "5 eV": 7.5}, "plasmonic_quality_−ε1/ε2_at_633_nm": 0.58, "colour_CIELAB": {"L*": 83, "a*": -4, "b*": 39, "C*": 39}, "sunlight_absorbed_by_an_opaque_piece_percent": 40, "daylight_through_a_10_nm_film_percent": 49, "width_of_hyperbolic_range_eV": 0.01, "absorption_of_a_small_sphere_in_water_um2_per_um3": {"400 to 700 nm": 33, "700 to 1350 nm": 4.7}, "mean_interband_ε2_from_800_to_2500_nm": 21}, "ground_state": {"method": "r²SCAN", "program": "dft", "energy_above_hull_meV_per_atom": 0, "magnetic_order": "none"}, "notes_on_the_results": {"notes": ["The free electrons' plasma energy is 5.19 eV (6.1 across c and 2.5 along c). The plasmon is given for light polarised across c, where the crystal conducts best. That polarisation's ε₁ first rises through zero at 2.68 eV, but with an ε₂ of 4.0 that is too damped to count as a plasmon. With such a loss a zero counts only if its width is under a fifth of its energy, and this one's width is 1.04 eV. The lowest zero that is sharp, or has little loss, is the plasmon at 13.98 eV.", "Up to 8 eV, the mean ε₂ of the transitions between bands has local peaks of 33 at 0.8 eV, 15 at 1.8 eV and 8.0 at 4.0 eV. For light polarised across c, the ε₂ of the transitions between bands is already over 1 at 0.3 eV, the lowest energy that is looked at, so no onset is given. A clear window, in which it stays under 1 just above the plasmon, is looked for only where the plasmon lies under 5 eV.", "At 633 nm, by axis, ε is −10 + 7.5i across c and −2.1 + 24i along c. Depending on the polarisation, it reflects 72% across c and 58% along c, a contrast of 14 points.", "Between 0.5 and 5 eV, a small sphere of it in water absorbs with its most prominent peak at 2.39 eV, where its cross-section for each volume is 69 μm² per μm³ and ε is −3.3 + 3.0i. The sphere's plasmon needs ε₁ near −3.5 and a small ε₂.", "From 0.55 eV to 1.91 eV, ε₁ is negative for one polarisation and positive for another, and that is the widest of several such stretches. But to count as hyperbolic it has to be larger in size than ε₂ in both, and no such range is 0.05 eV wide. Within that stretch it comes nearest at 0.65 eV, where ε is −54 + 51i across c and 9.1 + 8.7i along c."]}, "run_times": {"this_property": ["r²SCAN single point with independent-particle optics (6 atoms, 576 k-points, 95 bands, k·p interpolation between the k-points): 65 s on 4 vCPUs (AMD EPYC)."]}}